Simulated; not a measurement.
{"formula": "Sr5Al2As6", "space_group": "Pbam", "property": "surface energy and band edges", "of": {"face": "(1 1 0)", "terminations": ["As, with Sr at 0.47 Å beneath it as cut", "Sr, with Al at 0.44 Å beneath it as cut"]}, "method": {"name": "r²SCAN+rVV10 on a slab", "program": "dft"}, "notes": ["The cut breaks 12.9 Sr–As (3.10 to 3.40 Å) and 1.3 Al–As (2.73 Å) bonds per nm², for the two new faces together.", "The slab's two sides differ, so its energy and stress are their means, and any pair of numbers is in the order of the terminations.", "The slab is bare and stoichiometric. A learned potential (PET-OMat) chose its cut."], "caution": "Some of these results are doubtful; see the notes after them.", "values": {"mean_surface_energy_J_per_m2": null, "ionisation_energy_eV": null, "electron_affinity_eV": null}, "structure": {"cell": {"a": 11.975, "b": 13.699, "c": 4.267}, "sites": [["Sr", "2a", 0, 0, 0], ["Sr", "4g", 0.0879, 0.2535, 0], ["Sr", "4g", 0.1747, 0.5118, 0], ["Al", "4h", 0.1741, 0.7094, 0.5], ["As", "4g", 0.1607, 0.8096, 0], ["As", "4h", 0.0097, 0.4085, 0.5], ["As", "4h", 0.1613, 0.1005, 0.5]], "relaxed_in": "r²SCAN+rVV10", "starting_structure": "a calculated one from the Alexandria database", "slab": {"atoms": 78, "thickness_A": 27.0, "surface_cell": {"a": 4.27, "b": 18.2, "gamma": 90.0}}}, "ground_state": {"method": "r²SCAN+rVV10", "program": "dft", "energy_above_hull_meV_per_atom": 19, "magnetic_order": "none"}, "notes_on_the_results": {"notes": ["As cut, the slab seems to have an electric field inside, from a polar cut or from charge that passes between its sides, and it wasn't relaxed. Another termination of this face needn't have one. Such a field tilts a slab's levels, and makes its energy depend on its thickness. So its figures are unreliable, and none is given as a value.", "The remaining notes are on the crystal's structure and ground state.", "In r²SCAN+rVV10, a gap as narrow as this crystal's is often half the real one, or less."], "on_the_method": {"known_error": "None applies, since it gives no value."}}, "run_times": {"this_property": ["The learned potential PET-OMat, first guess at the structure, which DFT may not use (26 atoms): 8 s on 4 vCPUs (AMD EPYC).", "The learned potential PET-OMat, screening and relaxations of candidate slabs, 4 runs: from 83 s (at most 128 atoms, 1 face) to 9.7 min (at most 128 atoms, 13 faces) on 16 vCPUs (AMD EPYC), summing to 19 min.", "r²SCAN+rVV10 relaxation in a fixed cell, 14 runs (cell with vacuum): from 37 s (52 atoms, 6 k-points, 6 steps) to 13 min (156 atoms, 6 k-points, 5 steps) on 16 vCPUs, summing to 45 min.", "r²SCAN+rVV10 single point, 29 runs: from 20 s (52 atoms, 6 k-points, cell with vacuum) to 16 min (156 atoms, 21 k-points, cell with vacuum) on 16 vCPUs, summing to 76 min.", "r²SCAN+rVV10 single point with band energies, 4 runs: from 8 s (26 atoms, 32 k-points, bands at 1 k-point) to 16 min (156 atoms, 15 k-points, bands at 9 k-points, cell with vacuum) on 16 vCPUs, summing to 29 min.", "r²SCAN+rVV10 single point with band energies (26 atoms, 24 k-points, bands at 1 k-point): 15 s on 4 vCPUs (AMD EPYC).", "HSE06 single point with band energies (26 atoms, 12 k-points, bands at 3 k-points): 64 s on 32 vCPUs (Intel Xeon).", "HSE06 single point, 5 runs (cell with vacuum): from 3.6 min to 16 min (both of those: 104 atoms, 2 k-points) on 16 vCPUs, summing to 35 min.", "Together these used 55 vCPU-hours.", "These runs were for 6 cuts of its faces together."]}}